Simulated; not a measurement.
{"formula": "Sr2AgFe2N3", "space_group": "C2/c", "property": "magnetic ground state among collinear orders", "method": {"name": "r²SCAN", "program": "dft", "known_error": "On insulators without a U in our tests, it told rightly whether a magnet has a net moment or is an antiferromagnet in 124 of 135, missed measured ordered moments by 0.4 μB on average, and gave an order to 9 of 22 that really have none. Its competing phases and elements may have used any of our builds. Put on one zero, their energies agreed within 0.13 meV per atom in nine of ten, but about one magnetic run in fifty ended in another state."}, "notes": ["The moments are spins alone, and a site's is that within a sphere whose radius is about 0.4 of its atom's shortest bond.", "A label such as N2 counts that element's sites, in the structure's order.", "r²SCAN puts the magnetic metals Cr, Fe and Co too low in energy beside many of their compounds, so this crystal's energy above the hull may be too high."], "caution": "Some of these results are doubtful; see the notes after them.", "structure": {"cell": {"a": 6.74, "b": 11.357, "c": 6.721, "beta": 90.94}, "sites": [["Ag", "4e", 0, 0.1829, 0.25], ["Sr", "8f", 0.2515, 0.4326, 0.102], ["Fe", "8f", 0.1287, 0.297, 0.6069], ["N", "4e", 0, 0.5868, 0.25], ["N", "8f", 0.15, 0.136, 0.5338]], "relaxed_in": "r²SCAN", "starting_structure": "a calculated one from the Open Quantum Materials Database"}, "values": {"magnetic_order": "antiferromagnetic", "kind_of_order_is_decided_in_this_method": true, "net_moment_μB_per_formula_unit": 0.0, "site_moments_μB": {"Fe": [2.53, -2.53], "N2": [0.04, -0.04]}, "list_of_orders": [{"order": "the ground state's order (spins opposed in all of the Fe–Fe pairs at 2.44 Å, all at 2.61 Å, all at 4.84 Å, none at 5.07 Å and half at 5.12 Å)", "energy_meV_per_magnetic_atom": -497}, {"order": "spins opposed in all of the Fe–Fe pairs at 2.44 Å, all at 2.61 Å, none at 4.84 Å, all at 5.07 Å and all at 5.12 Å", "energy_meV_per_magnetic_atom": -492}, {"order": "spins opposed in all of the Fe–Fe pairs at 2.44 Å, all at 2.61 Å, none at 4.84 Å, all at 5.07 Å and none at 5.12 Å", "energy_meV_per_magnetic_atom": -489}, {"order": "spins opposed in all of the Fe–Fe pairs at 2.44 Å, none at 2.61 Å, all at 4.84 Å, none at 5.07 Å and all at 5.12 Å", "energy_meV_per_magnetic_atom": -296}, {"order": "parallel spins (2.0 μB on Fe)", "energy_meV_per_magnetic_atom": 0}]}, "ground_state": {"method": "r²SCAN", "program": "dft", "energy_above_hull_meV_per_atom": 18}, "notes_on_the_results": {"notes": ["By their coarse meshes of k-points, the list's energies can be several meV off.", "Spins are opposed in all of the Fe–Fe pairs at 2.44 Å and in all at 2.61 Å.", "This is the lowest state found from 27 collinear starts. The list's distances and energies, per Fe, are from rougher runs with fewer k-points, on one structure close to the final one. With the two compared states relaxed and with the full k-points, this state lies 466 meV per Fe below parallel spins. The list leaves out further states, from −158 up. In the list, the states at −296 and 0 are metals.", "Without a U, the gap in r²SCAN of a compound with moments on an open d shell can be several times too narrow."]}}